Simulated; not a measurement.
{"formula": "La4Ni3O8", "space_group": "I4/mmm", "property": "band gap", "method": {"name": "HSE06, without phonons or spin–orbit coupling", "program": "dft", "known_error": "In our tests on 44 magnetic insulators of 3d metals, HSE06 missed the measured gap, mostly an edge of absorption, by 0.7 eV on average, and was usually too wide."}, "notes": ["Whether the gap is direct is judged in the zone of the magnetic cell, which is twice as large as the crystal's primitive cell and folds its bands.", "The remaining notes are on the crystal's structure and ground state.", "r²SCAN+U can choose the wrong magnetic order, or give one to a crystal that really has none."], "caution": "The crystal's structure or ground state is in some doubt; see the notes after the results.", "values": {"band_gap_eV": 1.48, "gap_type": "indirect", "least_direct_gap_eV": 1.75, "sizes_of_the_largest_moments_within_atomic_spheres_μB": {"Ni": 1.44}}, "structure": {"cell": {"a": 4.026, "c": 25.65}, "sites": [["La", "4e", 0, 0, 0.2993], ["La", "4e", 0, 0, 0.4339], ["Ni", "2a", 0, 0, 0], ["Ni", "4e", 0, 0, 0.1196], ["O", "4c", 0, 0.5, 0], ["O", "4d", 0, 0.5, 0.25], ["O", "8g", 0, 0.5, 0.1252]], "relaxed_in": "r²SCAN+U (U = 2.4 eV on Ni)", "starting_structure": "a measured one from the Crystallography Open Database"}, "ground_state": {"method": "r²SCAN+U", "program": "dft", "energy_above_hull_meV_per_atom": 122, "band_gap_eV": 0.96, "magnetic_order": "antiferromagnetic"}, "notes_on_the_results": {"notes": ["The remaining notes are on the crystal's structure and ground state.", "The lowest calculated mixture of competing phases rests on the fitted energy of Ni, with which that metal's compounds are usually off by 0.1 eV for each of its atoms, and seldom by over 0.3. Alloys and other metal-rich compounds of Ni are left out in r²SCAN+U, and one of them might lower the mixture."]}, "run_times": {"this_property": ["HSE06 single point with band energies (30 atoms, 20 k-points, bands at 2 k-points, spin-polarised): 20 min on 16 vCPUs (AMD EPYC)."]}}